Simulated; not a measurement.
{"formula": "BeP2", "space_group": "C2/c", "property": "orbital make-up of the electronic states", "method": {"name": "r²SCAN, with Löwdin's projections of the states", "program": "our DFT code", "known_error": "In our tests on 61 crystals, our DFT code and VASP agreed within 0.05 eV on a centre and 1 point on a share nine times in ten, but another choice of orbitals often changes a share by 10 to 60% of itself, and typically moves a centre by 0.1 eV, or by 0.3 for an early metal's d and 0.7 for a metal's p."}, "notes": ["Our DFT code projects the states on free atoms' orbitals, made orthogonal by Löwdin's method, and our own script averages over energy, so counts and shares are approximate.", "A shell's centre is the mean energy of the middle 80% of its filled states, over all its element's atoms, and its marks are the means around their 10% and 90% points. Its count includes its share of the bonds, so a formally empty shell has one too.", "Energies are from the valence-band top, and states are counted down to −17 eV. A shell may have gaps between its marks, so its centre is a mean and needn't be a level. Weight in a distant band can pull a mark far out, and the centre too.", "The shares of the highest filled and the lowest empty state are means over any states that are degenerate with them. Those within 0.3 eV can differ, since a flatter band nearby can outweigh that state."], "caution": "Some of these results are doubtful; see the notes after them.", "structure": {"cell": {"a": 10.04, "b": 10.04, "c": 7.923, "beta": 108.42}, "sites": [["Be", "8f", 0.0835, 0.1865, 0.0766], ["Be", "8f", 0.1703, 0.4394, 0.4268], ["P", "4e", 0, 0.0669, 0.25], ["P", "4e", 0, 0.5578, 0.25], ["P", "8f", 0.0807, 0.312, 0.5796], ["P", "8f", 0.166, 0.064, 0.9159], ["P", "8f", 0.2463, 0.3122, 0.2531]], "relaxed_in": "r²SCAN", "starting_structure": "a calculated one from the Materials Project"}, "values": {"filled_shells": {"P 3p": {"electrons_per_atom": 3.4, "centre_eV": -3.99, "lower_mark_eV": -8.6, "upper_mark_eV": -1.4}}, "shares_within_0.3_eV_of_the_valence_band_top_percent": {"P 3p": 73, "the rest": 27}, "shares_within_0.3_eV_of_the_conduction_band_bottom_percent": {"P 3p": 47, "the rest": 53}, "shares_of_the_highest_filled_state_percent": {"P 3p": 74, "the rest": 26}, "shares_of_the_lowest_empty_state_percent": {"P 3p": 44, "the rest": 56}}, "ground_state": {"method": "r²SCAN", "program": "our DFT code", "energy_above_hull_meV_per_atom": 0, "magnetic_order": "none"}, "notes_on_the_results": {"notes": ["The rest of the states lies in shells that aren't named, such as most elements' outer s, or in no orbital, as between the atoms. At the conduction-band bottom it is so large that the named shells are a poor description.", "The remaining notes are on the crystal's structure and ground state.", "At its size, the gap in r²SCAN is typically 20 to 40% too narrow, by our tests, and can be under half the real one."]}, "run_times": {"this_property": ["Our DFT code, r²SCAN single point with density of states (24 atoms, 4×4×4 k-mesh, 8×8×8 k-mesh for the density of states): 19 s on 16 vCPUs (AMD EPYC)."]}}